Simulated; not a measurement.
{"formula": "BiAs2S4", "space_group": "P1", "property": "orbital make-up of the electronic states", "method": {"name": "r²SCAN+rVV10, with Löwdin's projections of the states", "program": "our DFT code", "known_error": "In our tests on 61 crystals, our DFT code and VASP agreed within 0.05 eV on a centre and 1 point on a share nine times in ten, but another choice of orbitals often changes a share by 10 to 60% of itself, and typically moves a centre by 0.1 eV, or by 0.3 for an early metal's d and 0.7 for a metal's p."}, "notes": ["Our DFT code projects the states on free atoms' orbitals, made orthogonal by Löwdin's method, and our own script averages over energy, so counts and shares are approximate.", "A shell's centre is the mean energy of the middle 80% of its filled states, over all its element's atoms, and its marks are the means around their 10% and 90% points. Its count includes its share of the bonds, so a formally empty shell has one too.", "Energies are from the valence-band top, and states are counted down to −17 eV. A shell may have gaps between its marks, so its centre is a mean and needn't be a level. Weight in a distant band can pull a mark far out, and the centre too.", "The shares of the highest filled and the lowest empty state are means over any states that are degenerate with them. Those within 0.3 eV can differ, since a flatter band nearby can outweigh that state.", "The rest of the states lies in shells that aren't named, such as most elements' outer s, or in no orbital, as between the atoms.", "These states are calculated without spin–orbit coupling, which would split Bi 6p.", "The remaining notes are on the crystal's structure and ground state.", "Without spin–orbit coupling, the gap in r²SCAN+rVV10 of a compound of Pb, Bi or Po can be far wider than the real one, as it is in PbTe and Bi₂Te₃.", "With spin–orbit coupling a gap in r²SCAN+rVV10 is usually too narrow, so it needn't be nearer the real one than the gap without."], "values": {"filled_shells": {"Bi 6s": {"electrons_per_atom": 1.9, "centre_eV": -10.39, "lower_mark_eV": -14.0, "upper_mark_eV": -4.1}, "Bi 6p": {"electrons_per_atom": 2.2, "centre_eV": null, "lower_mark_eV": null, "upper_mark_eV": -1.6}, "As 4s": {"electrons_per_atom": 1.8, "centre_eV": -10.2, "lower_mark_eV": -15.0, "upper_mark_eV": -2.2}, "As 4p": {"electrons_per_atom": 2.8, "centre_eV": null, "lower_mark_eV": null, "upper_mark_eV": -1.1}, "S 3p": {"electrons_per_atom": 4.5, "centre_eV": -2.67, "lower_mark_eV": -6.4, "upper_mark_eV": -0.7}}, "shares_within_0.3_eV_of_the_valence_band_top_percent": {"S 3p": 65, "As 4p": 21, "As 4s": 5, "Bi 6p": 4, "Bi 6s": 2, "the rest": 3}, "shares_within_0.3_eV_of_the_conduction_band_bottom_percent": {"Bi 6p": 34, "As 4p": 26, "S 3p": 25, "As 4s": 2, "the rest": 13}, "shares_of_the_highest_filled_state_percent": {"S 3p": 60, "As 4p": 25, "As 4s": 6, "Bi 6p": 4, "Bi 6s": 3, "the rest": 2}, "shares_of_the_lowest_empty_state_percent": {"Bi 6p": 38, "As 4p": 24, "S 3p": 23, "As 4s": 2, "the rest": 13}}, "structure": {"cell": {"a": 7.033, "b": 7.358, "c": 7.817, "alpha": 98.87, "beta": 109.88, "gamma": 108.39}, "sites": [["Bi", "1a", 0, 0, 0], ["Bi", "1a", 0.2053, 0.4585, 0.7309], ["As", "1a", 0.1472, 0.7736, 0.4078], ["As", "1a", 0.626, 0.3143, 0.3332], ["As", "1a", 0.6443, 0.2437, 0.8476], ["As", "1a", 0.6498, 0.6596, 0.4596], ["S", "1a", 0.2532, 0.7986, 0.1764], ["S", "1a", 0.3595, 0.2219, 0.5792], ["S", "1a", 0.3915, 0.2979, 0.0425], ["S", "1a", 0.5547, 0.9369, 0.8821], ["S", "1a", 0.8205, 0.8031, 0.2839], ["S", "1a", 0.863, 0.1572, 0.693], ["S", "1a", 0.9212, 0.6924, 0.7318], ["S", "1a", 0.9773, 0.4051, 0.3378]], "relaxed_in": "r²SCAN+rVV10", "starting_structure": "a calculated one from the Alexandria database"}, "ground_state": {"method": "r²SCAN+rVV10", "program": "our DFT code", "energy_above_hull_meV_per_atom": 90, "magnetic_order": "none"}, "notes_on_the_results": {"notes": ["Part of Bi 6p lies far down, among the s bands, which pull its lower mark down to −12.0 eV, and can pull its centre too, which comes out at −4.31 eV, so neither is given as a value.", "Part of As 4p lies far down, among the s bands, which pull its lower mark down to −12.0 eV, and can pull its centre too, which comes out at −4.32 eV, so neither is given as a value."]}, "run_times": {"this_property": ["Our DFT code, r²SCAN+rVV10 single point with density of states (14 atoms, 4×4×4 k-mesh, 648-point k-mesh for the density of states): 91 s on 16 vCPUs (AMD EPYC)."]}}